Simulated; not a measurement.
{"formula": "MnPt3", "space_group": "Pm-3m", "property": "surface energy and work function", "of": {"face": "(1 1 0)", "terminations": ["MnPt, with 2 Pt at 1.38 Å beneath it as cut", "2 Pt, with MnPt at 1.38 Å beneath it as cut"]}, "method": {"name": "r²SCAN on a slab", "program": "dft", "known_error": "In our r²SCAN tests on four faces of Fe and Ni, work functions were 0.25 to 1.0 eV too low, and Fe's mean surface energy matched measurement; other magnets' are untested."}, "notes": ["The slab was started in the crystal's magnetic order, and no other was tried at the face.", "The surface stress is rough: in our test on one face of a metal, it went from 0.8 to 1.9 N/m with the mesh and the thickness.", "The moments are sizes, for each element's outermost atoms, however deep those lie. Each is within a sphere whose radius is about 0.4 of its atom's shortest bond, so a change in that bond at the face changes the value by that alone.", "The cut breaks 27.8 Mn–Pt (2.76 Å) and 27.8 Pt–Pt (2.76 Å) bonds per nm², for the two new faces together.", "The slab's two sides differ, so its energy and stress are their means, and any pair of numbers is in the order of the terminations.", "The slab is bare and stoichiometric. A learned potential (PET-OMat) chose its cut and starting positions, from which r²SCAN relaxed it, with its middle held. A reconstruction may have been missed, and no other thickness was tried.", "The values leave out spin–orbit coupling.", "The remaining notes are on the crystal's structure and ground state.", "r²SCAN can give a metal moments that are too large, or that the real one lacks, and can choose the wrong order."], "caution": "The crystal's structure or ground state is in some doubt; see the notes after the results.", "structure": {"cell": {"a": 3.909}, "sites": [["Mn", "1a", 0, 0, 0], ["Pt", "3c", 0, 0.5, 0.5]], "relaxed_in": "r²SCAN", "starting_structure": "a measured one from the Crystallography Open Database", "slab": {"atoms": 16, "thickness_A": 11.1, "surface_cell": {"a": 3.91, "b": 5.53, "gamma": 90.0}}}, "values": {"mean_surface_energy_J_per_m2": 2.12, "work_function_eV": [4.61, 4.96], "mean_tensile_surface_stress_averaged_over_directions_N_per_m": 1.8, "outer_atoms_move_out_from_slab_middle_A": [{"Mn": -0.07, "Pt": -0.14}, {"Pt": -0.08}], "moment_within_spheres_of_topmost_atoms_μB": [{"Mn": 4.24}, {"Mn": 4.07}], "their_moment_within_spheres_in_the_crystal_μB": [{"Mn": 4.06}, {"Mn": 4.06}]}, "ground_state": {"method": "r²SCAN", "program": "dft", "energy_above_hull_meV_per_atom": 0, "magnetic_order": "ferromagnetic"}, "notes_on_the_results": {"notes": ["Another cut of this face gives 2.18 J/m².", "The remaining notes are on the crystal's structure and ground state.", "Learned potentials relaxed some other structures of this formula and put them higher, and DFT didn't calculate them, so one may still be lower."]}, "run_times": {"this_property": ["The learned potential PET-OMat, first guess at the structure, which DFT may not use (4 atoms): 10 s on 4 vCPUs (AMD EPYC).", "The learned potential PET-OMat, screening and relaxations of candidate slabs, 3 runs (at most 96 atoms): from 22 s (1 face) to 73 s (8 faces) on 16 vCPUs (Intel Xeon), summing to 2.0 min.", "r²SCAN relaxation in a fixed cell, 4 runs (spin-polarised, cell with vacuum): from 40 s (20 atoms, 49 k-points, 4 steps) to 11 min (32 atoms, 35 k-points, 4 steps) on 16 vCPUs (AMD EPYC), summing to 17 min.", "r²SCAN single point, 5 runs (spin-polarised): from 23 s (20 atoms, 100 k-points, cell with vacuum) to 6.5 min (32 atoms, 70 k-points, cell with vacuum) on 16 vCPUs (AMD EPYC), summing to 11 min.", "r²SCAN single point, 3 runs (4 atoms, spin-polarised): from 38 s (3,332 k-points) to 1.9 min (3,360 k-points) on 4 vCPUs (AMD EPYC), summing to 4.0 min.", "Together these used 8.3 vCPU-hours.", "These runs were for 4 cuts of its faces together."]}}